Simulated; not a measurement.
{"formula": "AgMgGaSe3", "space_group": "Cm", "property": "spin–orbit splittings at the band edges", "method": {"name": "r²SCAN with spin–orbit coupling", "program": "dft", "known_error": "In our tests on 11 semiconductors with no atom heavier than tellurium, r²SCAN's split-off energies were typically 5% under the measured ones (in Carrier and Wei, arXiv:cond-mat/0403409), while its gaps are usually too narrow, and its spin splittings have had only one test against measurement (Sakano et al., arXiv:1205.3005)."}, "notes": ["The bands, and so the gap, were made self-consistent with spin–orbit coupling, with no atom moved.", "Coordinates of k are in the reciprocal axes of the conventional cell.", "The remaining notes are on the crystal's structure and ground state.", "r²SCAN+rVV10 puts Cu's and Ag's filled d levels too high, so such a compound's gap is typically 0.6 to 1.1 eV too narrow, and can close."], "caution": "Some of these results are doubtful; see the notes after them.", "values": {"r²SCAN_gap_without_the_coupling_eV": 0.77, "r²SCAN_gap_with_the_coupling_eV": 0.77, "valence_top_at": "near k = (1, 0, −0.01)", "conduction_bottom_at": "Γ", "valence_spin_splitting_meV": 0, "valence_spin_splitting_coefficient_α_eV_Å": "under 0.05", "conduction_spin_splitting_meV": 0, "conduction_spin_splitting_coefficient_α_eV_Å": 0.1}, "structure": {"cell": {"a": 13.703, "b": 4.054, "c": 6.005, "beta": 115.62}, "sites": [["Ag", "2a", 0, 0, 0], ["Mg", "2a", 0.3277, 0, 0.3174], ["Ga", "2a", 0.6592, 0, 0.6696], ["Se", "2a", 0.1669, 0, 0.4378], ["Se", "2a", 0.4983, 0, 0.7187], ["Se", "2a", 0.8185, 0, 0.0542]], "relaxed_in": "r²SCAN+rVV10", "starting_structure": "a calculated one, made by putting other elements into a structure from the Materials Project or the Crystallography Open Database and relaxing it with the learned potential PET-OMat"}, "ground_state": {"method": "r²SCAN+rVV10", "program": "dft", "energy_above_hull_meV_per_atom": 37, "magnetic_order": "none"}, "notes_on_the_results": {"notes": ["r²SCAN's gap with the coupling, 0.77 eV, is well under HSE06's with spin–orbit coupling, 1.30, which can make the spin splittings many times too large.", "Without the coupling, neither edge is a threefold level that lies clear of the other bands, so no split-off energy is given.", "Spins at the valence edge: the band's two branches lie within 1 meV of each other. Near the zone-boundary point k = (1, 0, 0) they have no splitting that is linear in k, or one with a coefficient under 0.05 eV Å.", "Spins at the conduction edge: the band's two branches lie within 1 meV of each other. Near Γ they part by 2αk, with a linear coefficient α of 0.10 eV Å roughly across [0 0 1] and next to nothing along it. The spins mix Rashba's pattern with Dresselhaus's. Their component along any one axis makes up at most 52% of their squared length, with each direction of k weighted by its splitting squared."]}, "run_times": {"this_property": ["r²SCAN single point, 2 runs (6 atoms): 6 s (64 k-points) and 13 s (243 k-points) on 4 vCPUs (AMD EPYC).", "r²SCAN single point with band energies (6 atoms, 144 k-points, bands at 283 k-points): 16 s on 16 vCPUs (Intel Xeon).", "r²SCAN single point with band energies (6 atoms, 144 k-points, bands at 10 k-points): 20 s on 4 vCPUs (Intel Xeon).", "r²SCAN+SOC single point with band energies (6 atoms, 120 k-points, with a search for the band edges): 54 s on 16 vCPUs (AMD EPYC).", "Together these used 21 vCPU-minutes."]}}